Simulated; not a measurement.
{"formula": "Sr3Ir4Sn4", "space_group": "I-43m", "property": "shifts of the vibrations at Γ with pressure", "method": {"name": "harmonic modes at Γ, from force constants by perturbation theory in r²SCAN, in cells with 2% less and more volume, with the shape and atoms relaxed", "program": "The DFT code, with our own scripts for the modes and their slopes", "known_error": "In our only test on a metal, Sb, the slope was nearly twice the measured one, while in 14 insulators without moments, half of 62 measured slopes, all under 10 cm⁻¹ per GPa, were met within 0.4."}, "notes": ["A Grüneisen parameter is −d ln ν/d ln V, and a slope is that times the frequency over the bulk modulus, both at zero pressure and 0 K.", "In our tests, two codes' Grüneisen parameters differed by up to 0.15 for lines above 170 cm⁻¹, and mostly by up to 0.4 for those from 90 to 150, and none under 90 was compared. For a line near 90 cm⁻¹ that pressure softens fast, they were −5.9 and −4.4.", "In our tests on 20 non-magnetic metals in r²SCAN, 1.5 times the k-points along each axis changed the highest line's Grüneisen parameter by 3% or less in 18, and by 10 and 14% in the other two.", "The k-points can move a metal's low modes far: in our tests a denser mesh raised one by half in one metal, and made a large imaginary one real in another.", "The values leave out spin–orbit coupling."], "caution": "Some of these results are doubtful; see the notes after them.", "structure": {"cell": {"a": 8.113}, "sites": [["Sr", "6b", 0, 0.5, 0.5], ["Ir", "8c", 0.1248, 0.1248, 0.1248], ["Sn", "8c", 0.3074, 0.3074, 0.3074]], "relaxed_in": "r²SCAN", "starting_structure": "a calculated one from the Materials Project"}, "values": {"highest_mode_slope_cm-1_per_GPa": 5.7, "highest_mode_gruneisen_parameter": 2.5, "least_gruneisen_parameter_of_modes_from_50_cm-1": -0.4, "modes": [{"frequency_cm-1": 67, "symmetry": "T1", "allowed_in": "neither Raman nor infrared", "gruneisen_parameter": -0.4, "slope_cm-1_per_GPa": -0.2, "kinetic_energy_and_motion": "Sr 46%, Sn 38%, Ir 16%"}, {"frequency_cm-1": 69, "symmetry": "T2", "allowed_in": "Raman and infrared", "gruneisen_parameter": 1.9, "slope_cm-1_per_GPa": 1.3, "kinetic_energy_and_motion": "Sr 76%, Ir 19%"}, {"frequency_cm-1": 94, "symmetry": "T2", "allowed_in": "Raman and infrared", "gruneisen_parameter": 1.4, "slope_cm-1_per_GPa": 1.3, "kinetic_energy_and_motion": "Sr 44%, Sn 42%"}, {"frequency_cm-1": 97, "symmetry": "E", "allowed_in": "Raman", "gruneisen_parameter": 0.6, "slope_cm-1_per_GPa": 0.6, "kinetic_energy_and_motion": "Sn 69%, Ir 31%"}, {"frequency_cm-1": 104, "symmetry": "A1", "allowed_in": "Raman", "gruneisen_parameter": 2.4, "slope_cm-1_per_GPa": 2.4, "kinetic_energy_and_motion": "Ir 67%, Sn 33%"}, {"frequency_cm-1": 113, "symmetry": "T1", "allowed_in": "neither Raman nor infrared", "gruneisen_parameter": 1.4, "slope_cm-1_per_GPa": 1.5, "kinetic_energy_and_motion": "Ir 80%, Sr 19%"}, {"frequency_cm-1": 147, "symmetry": "T2", "allowed_in": "Raman and infrared", "gruneisen_parameter": 2.3, "slope_cm-1_per_GPa": 3.2, "kinetic_energy_and_motion": "Ir 85%"}, {"frequency_cm-1": 149, "symmetry": "E", "allowed_in": "Raman", "gruneisen_parameter": 1.6, "slope_cm-1_per_GPa": 2.4, "kinetic_energy_and_motion": "Ir 69%, Sn 31%"}, {"frequency_cm-1": 151, "symmetry": "T1", "allowed_in": "neither Raman nor infrared", "gruneisen_parameter": 1.4, "slope_cm-1_per_GPa": 2.1, "kinetic_energy_and_motion": "Sn 61%, Sr 35%"}, {"frequency_cm-1": 163, "symmetry": "T2", "allowed_in": "Raman and infrared", "gruneisen_parameter": 1.7, "slope_cm-1_per_GPa": 2.8, "kinetic_energy_and_motion": "Sr 50%, Sn 34%, Ir 15%"}, {"frequency_cm-1": 224, "symmetry": "T2", "allowed_in": "Raman and infrared", "gruneisen_parameter": 2.38, "slope_cm-1_per_GPa": 5.2, "kinetic_energy_and_motion": "Sn 84%, Ir 16%"}, {"frequency_cm-1": 235, "symmetry": "A1", "allowed_in": "Raman", "gruneisen_parameter": 2.5, "slope_cm-1_per_GPa": 5.7, "kinetic_energy_and_motion": "Sn 67%, Ir 33%"}], "bulk_modulus_GPa": 103}, "ground_state": {"method": "r²SCAN", "program": "dft", "energy_above_hull_meV_per_atom": 0, "magnetic_order": "none"}, "notes_on_the_results": {"notes": ["If it's really a metal, free electrons largely hide the infrared lines.", "A separate calculation of its harmonic spectrum, by frozen waves, found no imaginary mode at its own wavevectors."]}, "run_times": {"this_property": ["r²SCAN relaxation in a fixed cell, 3 runs (11 atoms, 7×7×7 k-mesh): from 11 s (2 steps) to 14 s (3 steps) on 16 vCPUs (AMD EPYC), summing to 38 s.", "r²SCAN DFPT Γ-point phonons with their ground state, 3 runs (11 atoms, 7×7×7 k-mesh): 7.4 to 8.0 min each on 16 vCPUs (AMD EPYC), summing to 23 min.", "Together these used 6.3 vCPU-hours."]}}